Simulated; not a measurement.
{"formula": "Rb2Mg3PaF12", "space_group": "R-3m", "property": "band gap", "method": {"name": "HSE06, without phonons or spin–orbit coupling", "program": "dft", "known_error": "We have no test on such magnets, and in our tests on four magnetic dioxides of actinides HSE06 missed the measured gap by 0.3 eV on average."}, "notes": ["Spin–orbit coupling, which is left out, splits a partly filled f shell, and may change this gap markedly.", "Coordinates of k are in the reciprocal axes of the conventional cell.", "The remaining notes are on the crystal's structure and ground state.", "Few compounds of Pa have been made, so a missing competing phase is likelier than usual.", "A partly filled 5f shell has several states in r²SCAN, and a calculation can end in one that is up to 0.1 eV per atom above the lowest, with another gap and another ranking of the magnetic orders.", "r²SCAN puts the filled 5f levels of protactinium too high and the empty ones too low, so the real gap may be much wider than r²SCAN's, as it was by 1.5 to 2 eV in our tests of three dioxides.", "r²SCAN can choose the wrong magnetic order, or give one to a crystal that really has none."], "caution": "The crystal's structure or ground state is in some doubt; see the notes after the results.", "structure": {"cell": {"a": 7.409, "c": 16.551}, "sites": [["Rb", "6c", 0, 0, 0.3951], ["Mg", "9d", 0.5, 0, 0.5], ["Pa", "3a", 0, 0, 0], ["F", "18h", 0.1225, 0.8775, 0.1474], ["F", "18h", 0.169, 0.831, 0.9541]], "relaxed_in": "r²SCAN", "starting_structure": "a calculated one from the Alexandria database"}, "values": {"band_gap_eV": 3.56, "gap_type": "direct", "valence_top_at": "zone-boundary point k = (0.5, 0, 0.5)", "conduction_bottom_at": "zone-boundary point k = (0.5, 0, 0.5)", "least_direct_gap_eV": 3.56, "band_gap_with_spin_orbit_eV": null, "sizes_of_the_largest_moments_within_atomic_spheres_μB": {"Pa": 0.83}}, "ground_state": {"method": "r²SCAN", "program": "dft", "energy_above_hull_meV_per_atom": 43, "band_gap_eV": 1.25, "band_gap_with_spin_orbit_eV": 1.01, "magnetic_order": "ferromagnetic", "kind_of_order_is_decided_in_this_method": false}, "notes_on_the_results": {"notes": ["Both edges belong to the majority spin.", "The valence bands are as high at Γ, to within 0.01 eV.", "HSE06 with spin–orbit coupling isn't set up here for magnets. The change that the coupling makes in r²SCAN would leave a gap of 3.31 eV, but what it does to this partly filled shell there needn't hold in HSE06.", "The remaining notes are on the crystal's structure and ground state.", "The ground state's moments on protactinium are the spins alone, without the orbital moments that spin–orbit coupling brings. The real moments on protactinium, and their order, may be quite different, or they may vanish.", "The magnetic order is undecided, since the lowest states are too close to rank with confidence."]}, "run_times": {"this_property": ["HSE06 single point with band energies, 2 runs (18 atoms, 3×3×3 k-mesh, bands at 3 k-points, spin-polarised): 1.7 to 2.0 min each on 16 vCPUs (Intel Xeon).", "PBEsol+U single point, 2 runs (18 atoms, 16 k-points, spin-polarised): 11 to 12 s each on 4 vCPUs (Intel Xeon).", "PBEsol+U search for the lowest filling of the orbitals (18 atoms, 16 k-points, spin-polarised, light settings): 39 s on 4 vCPUs (Intel Xeon).", "Together these used 63 vCPU-minutes."]}}